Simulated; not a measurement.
{"formula": "Ti5MnSb2", "space_group": "I4/mcm", "property": "orbital make-up of the electronic states", "method": {"name": "r²SCAN, with Löwdin's projections of the states", "program": "our DFT code", "known_error": "In our tests on 61 crystals, our DFT code and VASP agreed within 0.05 eV on a centre and 1 point on a share nine times in ten, but another choice of orbitals often changes a share by 10 to 60% of itself, and typically moves a centre by 0.1 eV, or by 0.3 for an early metal's d and 0.7 for a metal's p."}, "notes": ["Our DFT code projects the states on free atoms' orbitals, made orthogonal by Löwdin's method, and our own script averages over energy, so counts and shares are approximate.", "A shell's centre is the mean energy of the middle 80% of its filled states, over all its element's atoms, and its marks are the means around their 10% and 90% points. Its count includes its share of the bonds, so a formally empty shell has one too.", "Energies are from the Fermi level, and states are counted down to −12 eV, or −17 for Ti 3d, Sb 5s and Sb 5p. A shell may have gaps between its marks, so its centre is a mean and needn't be a level. Weight in a distant band can pull a mark far out, and the centre too.", "Densities of states are of both spins, and are converged to about 5%, except beside narrow peaks and in dips. Those at the Fermi level are averaged over about 0.1 eV, so beside a steep edge they take in its tail.", "The rest of the states lies in shells that aren't named, such as most elements' outer s, or in no orbital, as between the atoms. Most metals' empty p shells aren't projected on, so their neighbours' counts and shares take in part of that weight.", "These states are calculated without spin–orbit coupling, which would split Sb 5p.", "The remaining notes are on the crystal's structure and ground state.", "r²SCAN can give a metal moments that are too large, or that the real one lacks, and can choose the wrong order."], "structure": {"cell": {"a": 10.463, "c": 5.168}, "sites": [["Ti", "4b", 0, 0.5, 0.25], ["Ti", "16k", 0.0724, 0.2061, 0], ["Mn", "4a", 0, 0, 0.25], ["Sb", "8h", 0.1632, 0.6632, 0]], "relaxed_in": "r²SCAN", "starting_structure": "a calculated one from the Materials Project"}, "values": {"filled_shells": {"Ti 3d": {"electrons_per_atom": 3.0, "centre_eV": -1.56, "lower_mark_eV": -4.1, "upper_mark_eV": -0.3}, "Mn 3d": {"electrons_per_atom": 5.7, "centre_eV": -2.4, "lower_mark_eV": -3.6, "upper_mark_eV": -1.0}, "Sb 5s": {"electrons_per_atom": 1.5, "centre_eV": -10.48, "lower_mark_eV": -11.3, "upper_mark_eV": -7.8}, "Sb 5p": {"electrons_per_atom": 3.8, "centre_eV": -3.86, "lower_mark_eV": -5.5, "upper_mark_eV": -2.0}}, "states_at_the_fermi_level_per_eV_per_atom": 0.93, "mean_states_per_eV_per_atom_in_ranges_from_the_fermi_level": {"−1.5 to 0 eV": 0.98, "−0.3 to 0 eV": 0.8, "0 to 0.3 eV": 1.04, "0 to 1.5 eV": 1.1}, "shares_at_the_fermi_level_percent": {"Ti 3d": 80, "Mn 3d": 8, "Sb 5p": 2, "the rest": 9}, "states_at_the_fermi_level_per_eV_per_atom_of_its_element": {"Ti 3d": 1.19, "Mn 3d": 0.59, "Sb 5s": 0.01, "Sb 5p": 0.086}}, "ground_state": {"method": "r²SCAN", "program": "our DFT code", "energy_above_hull_meV_per_atom": 4, "magnetic_order": "ferromagnetic"}, "notes_on_the_results": {"notes": ["Within 1.5 eV of the Fermi level the density of states, per eV and atom and averaged over about 0.1 eV, is highest (1.37) at +1.45 eV. Within 1.5 eV of the Fermi level it is lowest (0.69) at the lower end of that range."]}, "run_times": {"this_property": ["Our DFT code, r²SCAN single point with density of states (16 atoms, 8×8×8 k-mesh, 14×14×14 k-mesh for the density of states, spin-polarised): 4.1 min on 16 vCPUs (Intel Xeon)."]}}